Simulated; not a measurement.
{"formula": "InHfF6", "space_group": "Fm-3m", "property": "band gap", "method": {"name": "HSE06, without phonons or spin–orbit coupling, but for the values that name the coupling", "program": "dft", "known_error": "We have no test on such magnets, and in our tests on 44 magnetic insulators of 3d metals HSE06 missed the measured gap by 0.7 eV on average."}, "notes": ["Whether the gap is direct is judged in the zone of the magnetic cell, which is twice as large as the crystal's primitive cell and folds its bands.", "That is with the moments along c, and is only an estimate, since a magnet's band edges may be other states in the two methods.", "The remaining notes are on the crystal's structure and ground state.", "r²SCAN can choose the wrong magnetic order, or give one to a crystal that really has none."], "values": {"band_gap_eV": 1.57, "gap_type": "indirect", "least_direct_gap_eV": 1.66, "band_gap_with_spin_orbit_eV": 1.58, "sizes_of_the_largest_moments_within_atomic_spheres_μB": {"In": 0.26}}, "structure": {"cell": {"a": 8.618}, "sites": [["In", "4a", 0, 0, 0], ["Hf", "4b", 0.5, 0.5, 0.5], ["F", "24e", 0.2675, 0, 0]], "relaxed_in": "r²SCAN", "starting_structure": "a calculated one from the Alexandria database"}, "ground_state": {"method": "r²SCAN", "program": "dft", "energy_above_hull_meV_per_atom": 166, "band_gap_eV": 0.77, "band_gap_with_spin_orbit_eV": 0.78, "magnetic_order": "antiferromagnetic"}, "notes_on_the_results": {"notes": ["The gap with spin–orbit coupling is HSE06's, plus the 0.01 eV that the coupling adds to the gap in r²SCAN on this structure."]}, "run_times": {"this_property": ["HSE06 single point with band energies (16 atoms, 25 k-points, bands at 5 k-points, spin-polarised): 30 s on 16 vCPUs (AMD EPYC)."]}}